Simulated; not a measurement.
{"formula": "GdAgGe", "space_group": "P-62m", "property": "relaxed structure and ground state", "method": {"name": "AM05", "program": "VASP 6.6.1", "in_general": "The crystal is relaxed with density functional theory in VASP, a plane-wave PAW code, using AM05, a GGA functional, with spin. DFT starts from a learned potential's guess (PET-MAD or PET-OMat) where that lies near the starting structure, and from the starting structure too where the guess goes far. A few collinear magnetic orders are tried wherever a moment survives, and the relaxation keeps the starting symmetry unless such an order lowers it. All this is at 0 K, for perfectly ordered crystals, without zero-point energy, spin–orbit coupling, a Hubbard U or long-range dispersion forces. VASP gives the energies, forces and stresses, and our own optimiser moves the atoms and the cell, with the stress corrected for the finite cutoff."}, "values": {"volume_Å3_per_atom": 20.37, "density_g_per_cm3": 9.18, "formation_energy_eV_per_atom": -0.693, "band_gap_eV": 0.0, "magnetic_order": "ferromagnetic", "net_spin_moment_μB_per_formula_unit": 7.02, "largest_atomic_spin_moment_μB": 6.94}, "structure": {"cell": {"a": 7.089, "c": 4.212}, "sites": [["Gd", "3f", 0.4175, 0, 0], ["Ag", "3g", 0.7517, 0, 0.5], ["Ge", "1a", 0, 0, 0], ["Ge", "2d", "1/3", "2/3", 0.5]], "relaxed_in": "AM05", "starting_structure": "a measured one from the Crystallography Open Database", "before_relaxation": {"space_group": "P-62m", "cell": {"a": 7.165, "c": 4.234}, "sites": [["Gd", "3f", 0.4167, 0, 0], ["Ag", "3g", 0.7513, 0, 0.5], ["Ge", "1a", 0, 0, 0], ["Ge", "2d", "1/3", "2/3", 0.5]]}}, "measured": ["Measured at an unlisted temperature: a = 7.165 Å and c = 4.234 Å (Gibson et al., Journal of Alloys and Compounds, 1996; COD 1509361). The relaxed volume is 2.6% smaller. In the measured cell, the relaxed fractional coordinates put every atom within 0.01 Å of its measured place."], "notes_on_the_results": {"notes": ["Relaxed GdAgGe: space group P-62m, 9 atoms in the primitive cell, 20.37 Å³ per atom, 9.18 g/cm³", "Neighbours: Gd has 5 Ge (1 at 2.96 and 4 at 2.99 Å), 6 Ag (2 at 3.17 and 4 at 3.33 Å) and 4 Gd at 3.69 Å. Ag has 4 Ge (2 at 2.71 and 2 at 2.74 Å), 2 Ag at 3.05 Å and 6 Gd (2 at 3.17 and 4 at 3.33 Å). Ge1 has 6 Ag at 2.74 Å and 3 Gd at 2.96 Å. Ge2 has 3 Ag at 2.71 Å and 6 Gd at 2.99 Å.", "Formation energy: −0.693 eV per atom, from hcp Gd (space group P6_3/mmc, antiferromagnetic in AM05, unlike the real metal), fcc Ag (space group Fm-3m) and Ge (space group Fd-3m).", "Magnetism: undecided, since the lowest states are too close to rank with confidence. One has opposed spins and no net moment, and the results here are for another, which is ferromagnetic, with a net moment of 7.02 μB per formula unit (μ₀M = 1.339 T). The moments within atomic spheres, whose radii are about 0.4 of each atom's shortest bond and so grow with it, are Gd 6.94, Ge2 −0.04 μB.", "No state is clearly lower than this one, of those found from nine collinear starts. On the structure relaxed from parallel spins, rougher runs with fewer k-points give the states these energies in meV per Gd, by the share of Gd–Gd pairs that are opposed: 1/3 at 3.69 Å, none at 4.21 Å and 2/3 at 5.13 Å, −1.2; parallel, 0; 2/3 at 3.69 Å, none at 4.21 Å and 2/3 at 5.13 Å, +1.9; 2/3 at 3.69 Å, none at 4.21 Å and none at 5.13 Å, +2.4. With the full k-points, and relaxed only where that promised a gain, the best other state lies 1.1 meV per Gd lower. That is within these runs' error, and here parallel spins are shown. The list leaves out further states, from +3.0 up.", "Band gap (AM05): none, as the valence and conduction bands overlap, by at least 0.41 eV. The density of states at the Fermi level, averaged over about 0.1 eV, is 0.14 per eV per atom. Its spin polarisation is 3%, in favour of the majority spin."]}, "run_times": {"this_calculation": ["VASP, AM05 single point, 6 runs (9 atoms, spin-polarised): from 49 s (45 k-points, light settings) to 17 min (360 k-points) on 16 vCPUs, summing to 29 min.", "VASP, AM05 single point, 8 runs (18 atoms, spin-polarised): from 4.3 min (100 k-points, light settings) to 22 min (180 k-points) on 32 vCPUs, summing to 87 min.", "The learned potential PET-OMat, finite-difference Hessian to precondition DFT's relaxation (9 atoms): 12 s on 4 vCPUs (AMD EPYC).", "VASP, AM05 relaxation (9 atoms, 112 k-points, spin-polarised, 5 steps): 11 min on 16 vCPUs (AMD EPYC).", "VASP, AM05 single point with band energies (9 atoms, 360 k-points, bands at 334 k-points, spin-polarised): 14 min on 16 vCPUs (AMD EPYC).", "Together these used 61 vCPU-hours."]}}